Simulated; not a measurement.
{"property": "core-level binding energies and their shifts (XPS)", "surface": "bare Al(111)", "species": "RuO4 (ruthenium tetroxide), after a reaction on the surface. It is split into O3Ru (bonded to the surface's Al) and O (bonded to the surface's Al). Within the adsorbate 1 Ru–O bond opened.", "structure_from": "r²SCAN+rVV10 in our DFT code relaxed it, after a search with a learned potential. That search was for the whole adsorbate and met this product on the way, so other products may lie lower, and the barrier to it wasn't calculated. In that functional it lies at -8.47 eV from the clean slab and the free adsorbate.", "series": ["Core levels of the products of the adsorption of compounds of Ru on bare Al(111), changing the ligands", "Core levels of the products of the adsorption of RuO4 on the close-packed faces of bare metals, changing the metal"], "slab": "The slab was cut from the bulk crystal, with 4 atomic layers. The lowest 2 are held at the bulk's places. Here its cell has 64 Al, Ru and 4 O in all, on 1.10 nm², which makes 0.91 of the added species per nm².", "definition": "A binding energy is the energy that takes one electron out of that atom's core shell, with the other electrons relaxed and the nuclei held, as in the main line of an X-ray photoelectron spectrum (XPS). It counts from the Fermi level. For a shift from a gas, the clean face's work function is added. A shift is this line less the other, so that a positive one is a higher binding energy. Its initial-state part is the change in the depth of the shell's Kohn–Sham level without a hole, and its final-state part is the rest, which is negative where the hole is better screened. Satellites, multiplets and vibrations are left out.", "method": "Plane-wave PAW DFT in VASP 6.6.1, in r²SCAN, RPBE and PBEsol, all on that one structure, with a cutoff of 450 eV, real-space projectors, Gaussian smearing of 0.15 eV, a Γ-centred 3×3 mesh, and the Coulomb kernel cut off across the vacuum. The PAW files are Al_GW, Ru and O. Each energy is the difference of two self-consistent total energies, with and without the hole (ΔSCF). The hole is spherical and has no spin, and the rest of the core is frozen. The runs have no spin. The electron goes to the Fermi level. Our own classical correction, for a charge and its mirror image with the calculated dipole, takes out the repulsion of the hole's periodic images. Charges are Bader's, from critic2, and count the hole's own. They're only a rough guide to a shift, since a hole makes its atom's basin swell, and the border between two atoms of one element moves easily. So a species' gain of Bader electrons overstates what the hole draws from the slab, most of all where its atom is bonded to the surface. A bond here is a distance within about 0.4 Å of the sum of two covalent radii.", "scale": "The calculation gives only differences, so each functional is made to match one measured line of each element, which no shift depends on: Ru 3d5/2 at 280 eV from the Fermi level in ruthenium (as given by the X-Ray Data Booklet); O 1s at 539.9 eV in H2O gas (as given by Ozaki et al., 2016); Al 2p3/2 at 72.7 eV from the Fermi level in aluminium (as given by Preobrajenski et al., 2021).", "known_errors": "Our lab check was on faces of metals, clean and with atoms or small molecules. r²SCAN missed 19 measured shifts of the substrate's own top atoms by 0.07 eV on average, or 20% of their mean size (RPBE by 0.06 eV and PBEsol by 0.06 eV), and by 0.1 at most, and had the right sign in 15 of the 15 of 0.2 eV or more. It missed 34 binding energies by 0.20 eV on average, or 0.05% (RPBE by 0.26 eV and PBEsol by 0.27 eV), and by 0.7 at most. In a change of those from one species or surface to another it missed by 0.29 eV, or 23% of the changes' mean size. That met our own marks. It had no case like this one, with such a species on this sort of substrate, so these values' errors may be larger. A transition metal's own line in a compound is less sure: r²SCAN missed 6 measured shifts of Ti, Cr, Fe and Co between gases by 0.45 eV on average, or 18% (HSE06 by 0.30 eV). The scale of Ru is set in a metallic crystal, and carries over to other materials less well. On such scales r²SCAN's binding energies of gases were off from measurements by -0.1 to +0.1 eV for Sn, -1.2 to -0.3 eV for Ti, -1.1 to -0.3 eV for Cr, +0.3 to +0.4 eV for Fe and +0.2 to +0.9 eV for Co (at most 0.3%), and no other element was tested. A distance between such a line and another element's has that error too, and shifts between like compounds should be surer. On the molecules by which we chose the PAW files, r²SCAN's shifts differed on average from those of all-electron PySCF, whose whole core relaxes, by 0.34 eV for Ru (5%; 3 molecules; 0.07 eV in the final-state part alone), 0.03 eV for O (2%; 8 molecules; 0.05 eV in the final-state part alone) and 0.15 eV for Al (6%; 6 molecules; 0.09 eV in the final-state part alone). In tests on Al, Cu or Ru, a line moved by 0.02 eV on average and 0.07 at most with the holes twice as far apart, at the same coverage (6 holes, in PBEsol); by 0.01 eV on average and 0.02 at most with a finer k-mesh (6 holes, in PBEsol); by 0.04 eV on average and 0.14 at most with a cutoff of 600 eV and exact projectors (6 holes, in r²SCAN). At the top of a tall species the holes' distance moved one by 0.11 eV. No thicker slab of a metal was tested. No shift of a surface species from a free molecule was checked against measurements, and such a one also has the error of the face's vacuum level. The lines are for this coverage, and include the field of the species in the other cells. In three PBEsol tests outside metals, a quarter of the coverage moved a line by 0.14 to 0.37 eV, or 14 to 27% of the species' change to the vacuum level. A line also depends on its structure: bonds 0.02 Å shorter moved one molecule's Hf 4f by 0.22 eV.", "not_calculated": "The lines of 1 further sort of atom in or beside the species.", "substrate": {"about": "Its own lines are of a hole in a supercell of 64 atoms of the bulk crystal, at the slab's calculated lattice. The scales' crystals have lattices of their own, so even a pure metal's line can differ a little from the one that sets its scale.", "binding_energy_eV": {"Al 2p3/2": {"r²SCAN": 72.65, "RPBE": 72.64, "PBEsol": 72.64}}, "clean_face's_work_function_eV": {"r²SCAN": 4.07, "RPBE": 3.97, "PBEsol": 4.1}, "work_function_with_the_species_in_r²SCAN_eV": 4.56}, "lines": [{"line": "Ru 3d5/2", "atom": "Ru1", "which_is": "Ru in O3Ru, bonded to 3 O, and to Al of the surface", "atoms_like_it_with_itself": 1, "bond_lengths_ang": {"O": [1.69, 2.03, 2.03], "surface Al": [2.34]}, "height_over_the_clean_face's_outermost_heavy_atom_ang": 1.9, "binding_energy_eV": {"r²SCAN": 280.53, "RPBE": 280.4, "PBEsol": 280.36}, "shifts": [{"from": "free RuO4's Ru bonded to 4 O", "eV": {"r²SCAN": -11.05, "RPBE": -10.52, "PBEsol": -10.38}, "initial-state_part_in_r²SCAN_eV": -6.74, "final-state_part_in_r²SCAN_eV": -4.31}], "in_r²SCAN": {"bader_charge_without_and_with_the_hole_e": [0.58, 0.38], "species'_gain_of_bader_electrons_with_the_hole": 1.05, "correction_for_the_hole's_images_already_included_eV": 0.0}}, {"line": "O 1s", "atom": "O2", "which_is": "O, bonded to 3 Al of the surface", "atoms_like_it_with_itself": 1, "bond_lengths_ang": {"surface Al": [1.83, 1.83, 1.87]}, "height_over_the_clean_face's_outermost_heavy_atom_ang": 0.9, "binding_energy_eV": {"r²SCAN": 531.11, "RPBE": 531.02, "PBEsol": 531.23}, "shifts": [{"from": "free RuO4's O bonded to Ru", "eV": {"r²SCAN": -4.14, "RPBE": -4.17, "PBEsol": -4.08}, "initial-state_part_in_r²SCAN_eV": -2.12, "final-state_part_in_r²SCAN_eV": -2.02}], "in_r²SCAN": {"bader_charge_without_and_with_the_hole_e": [-1.75, -1.07], "species'_gain_of_bader_electrons_with_the_hole": 0.43, "correction_for_the_hole's_images_already_included_eV": 0.0}}, {"line": "O 1s", "atom": "O3", "which_is": "O in O3Ru, bonded to Ru, and to 2 Al of the surface", "atoms_like_it_with_itself": 2, "bond_lengths_ang": {"Ru": [2.03], "surface Al": [1.82, 1.85]}, "height_over_the_clean_face's_outermost_heavy_atom_ang": 1.4, "binding_energy_eV": {"r²SCAN": 530.74, "RPBE": 530.71, "PBEsol": 530.93}, "shifts": [{"from": "free RuO4's O bonded to Ru", "eV": {"r²SCAN": -4.51, "RPBE": -4.48, "PBEsol": -4.39}, "initial-state_part_in_r²SCAN_eV": -2.11, "final-state_part_in_r²SCAN_eV": -2.4}], "in_r²SCAN": {"bader_charge_without_and_with_the_hole_e": [-1.51, -0.96], "species'_gain_of_bader_electrons_with_the_hole": 0.56, "correction_for_the_hole's_images_already_included_eV": 0.0}}, {"line": "O 1s", "atom": "O4", "which_is": "O in O3Ru, bonded to Ru", "atoms_like_it_with_itself": 1, "bond_lengths_ang": {"Ru": [1.69]}, "height_over_the_clean_face's_outermost_heavy_atom_ang": 2.9, "binding_energy_eV": {"r²SCAN": 529.42, "RPBE": 529.49, "PBEsol": 529.66}, "shifts": [{"from": "free RuO4's O bonded to Ru", "eV": {"r²SCAN": -5.83, "RPBE": -5.7, "PBEsol": -5.66}, "initial-state_part_in_r²SCAN_eV": -2.18, "final-state_part_in_r²SCAN_eV": -3.65}], "in_r²SCAN": {"bader_charge_without_and_with_the_hole_e": [-0.67, -0.54], "species'_gain_of_bader_electrons_with_the_hole": 0.91, "correction_for_the_hole's_images_already_included_eV": 0.0}}, {"line": "Al 2p3/2", "atom": "Al5", "which_is": "surface Al bonded to 7 Al, and to 2 O of the species", "atoms_like_it_with_itself": 1, "bond_lengths_ang": {"Al": "2.74 to 2.99", "species O": [1.82, 1.83]}, "height_over_the_clean_face's_outermost_heavy_atom_ang": 0.2, "binding_energy_eV": {"r²SCAN": 73.5, "RPBE": 73.48, "PBEsol": 73.44}, "shifts": [{"from": "the substrate's own line", "eV": {"r²SCAN": 0.85, "RPBE": 0.84, "PBEsol": 0.8}, "initial-state_part_in_r²SCAN_eV": 0.45, "final-state_part_in_r²SCAN_eV": 0.4}], "in_r²SCAN": {"bader_charge_without_and_with_the_hole_e": [1.37, 0.41], "correction_for_the_hole's_images_already_included_eV": 0.0}}, {"line": "Al 2p3/2", "atom": "Al6", "which_is": "surface Al bonded to 6 Al, and to 2 O of the species", "atoms_like_it_with_itself": 1, "bond_lengths_ang": {"Al": [2.73, 2.75, 2.81, 2.86, 2.88, 2.94], "species O": [1.82, 1.83]}, "height_over_the_clean_face's_outermost_heavy_atom_ang": 0.2, "binding_energy_eV": {"r²SCAN": 73.51, "RPBE": 73.49, "PBEsol": 73.45}, "shifts": [{"from": "the substrate's own line", "eV": {"r²SCAN": 0.86, "RPBE": 0.85, "PBEsol": 0.81}, "initial-state_part_in_r²SCAN_eV": 0.46, "final-state_part_in_r²SCAN_eV": 0.4}], "in_r²SCAN": {"bader_charge_without_and_with_the_hole_e": [1.36, 0.41], "correction_for_the_hole's_images_already_included_eV": 0.0}}, {"line": "Al 2p3/2", "atom": "Al7", "which_is": "surface Al bonded to 9 Al, and to O of the species", "atoms_like_it_with_itself": 1, "bond_lengths_ang": {"Al": "2.81 to 2.88", "species O": [1.87]}, "height_over_the_clean_face's_outermost_heavy_atom_ang": 0.1, "binding_energy_eV": {"r²SCAN": 73.18, "RPBE": 73.17, "PBEsol": 73.17}, "shifts": [{"from": "the substrate's own line", "eV": {"r²SCAN": 0.53, "RPBE": 0.52, "PBEsol": 0.52}, "initial-state_part_in_r²SCAN_eV": 0.49, "final-state_part_in_r²SCAN_eV": 0.04}], "in_r²SCAN": {"bader_charge_without_and_with_the_hole_e": [0.68, -0.47], "correction_for_the_hole's_images_already_included_eV": 0.0}}, {"line": "Al 2p3/2", "atom": "Al8", "which_is": "surface Al bonded to 8 Al, and to O of the species", "atoms_like_it_with_itself": 2, "bond_lengths_ang": {"Al": "2.78 to 2.96", "species O": [1.85]}, "height_over_the_clean_face's_outermost_heavy_atom_ang": 0.2, "binding_energy_eV": {"r²SCAN": 73.15, "RPBE": 73.15, "PBEsol": 73.14}, "shifts": [{"from": "the substrate's own line", "eV": {"r²SCAN": 0.5, "RPBE": 0.5, "PBEsol": 0.5}, "initial-state_part_in_r²SCAN_eV": 0.45, "final-state_part_in_r²SCAN_eV": 0.05}], "in_r²SCAN": {"bader_charge_without_and_with_the_hole_e": [0.77, -0.31], "correction_for_the_hole's_images_already_included_eV": 0.0}}], "agreement_of_the_functionals": {"shifts_whose_sign_they_agree_on": 8, "shifts_whose_sign_they_disagree_on": 0, "their_mean_span": "0.15 eV, or 4% of the shifts' mean size"}, "clean_face's_top_atoms'_binding_energies_in_r²SCAN_eV": ["Al bonded to 9 Al, 0.0 Å deep: 72.58", "Al bonded to 12 Al, 2.3 Å deep: 72.63"], "structure": {"about": "In Å, with z along the outward normal. The atoms with lines are numbered, and the rest of the species and the slab's nearest atoms follow.", "cell_ang": [[11.281, 0.0, 0.0], [-5.641, 9.77, 0.0], [0.0, 0.0, 20.0]], "atoms": ["Ru1 0.00 0.00 0.00", "O2 0.02 -2.67 -1.06", "O3 -1.86 -0.60 -0.55", "O4 -0.02 1.37 0.99", "Al5 -1.53 -1.96 -1.72", "Al6 1.59 -1.98 -1.70", "Al7 0.03 -4.37 -1.83", "Al8 2.88 0.52 -1.69", "O 1.86 -0.56 -0.59", "Al -2.85 0.51 -1.65", "Al 0.00 0.84 -2.18", "Al 2.87 -4.37 -1.92", "Al -2.82 -4.36 -1.96", "Al 4.32 -1.96 -1.96", "Al -4.29 -1.96 -1.98", "Al 5.66 0.51 -1.82", "Al -1.37 -6.81 -1.84", "Al 1.40 -6.81 -1.82", "Al 0.02 -5.98 -4.19", "Al -2.80 -1.06 -4.14", "Al -1.38 -3.50 -4.20", "Al 1.43 -3.52 -4.20", "Al 2.82 -1.09 -4.14", "Al 1.49 3.03 -1.94", "Al 4.26 1.34 -4.17", "Al 0.01 -1.07 -4.13", "Al 1.49 1.35 -4.25"]}, "run_times": ["the ground state of a slab in VASP, in PBEsol and then RPBE and then r²SCAN (69 atoms): 825 s on 16 vCPUs (Intel Xeon).", "a core hole of a slab in VASP, in PBEsol and then RPBE and then r²SCAN, 8 runs (69 atoms): 396 to 1,394 s each on 16 vCPUs (AMD EPYC, Intel Xeon)."]}